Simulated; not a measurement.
{"formula": "MnP4O11", "space_group": "P2_1/c", "property": "band gap", "method": {"name": "HSE06, without phonons or spin–orbit coupling", "program": "dft", "known_error": "We have no test on such salts of divalent manganese, and in our tests on ten ionic halides without moments, to which it gave 4 to 6 eV, HSE06 was 1.1 to 2.6 eV narrower than the measured band gap."}, "notes": ["The least direct gap is taken within one spin.", "Excitations within a partly filled d shell can absorb light far below this gap.", "Coordinates of k are in the reciprocal axes of the conventional cell.", "The remaining notes are on the crystal's structure and ground state.", "r²SCAN+U can choose the wrong magnetic order, or give one to a crystal that really has none."], "caution": "The crystal's structure or ground state is in some doubt; see the notes after the results.", "values": {"band_gap_eV": 5.28, "gap_type": "indirect, but nearly direct", "valence_top_at": "zone-boundary point k = (0, 0, 0.5)", "conduction_bottom_at": "Γ", "least_direct_gap_eV": 5.31, "least_direct_gap_at": "Γ", "sizes_of_the_largest_moments_within_atomic_spheres_μB": {"Mn": 4.29}}, "structure": {"cell": {"a": 5.497, "b": 22.481, "c": 7.554, "beta": 109.76}, "sites": [["Mn", "4e", 0.003, 0.1133, 0.3707], ["P", "4e", 0.312, 0.0721, 0.8178], ["P", "4e", 0.3346, 0.679, 0.5546], ["P", "4e", 0.4003, 0.6962, 0.9634], ["P", "4e", 0.4033, 0.0335, 0.2057], ["O", "4e", 0.0857, 0.0745, 0.6475], ["O", "4e", 0.1047, 0.656, 0.4088], ["O", "4e", 0.1927, 0.6835, 0.0402], ["O", "4e", 0.2253, 0.0427, 0.3106], ["O", "4e", 0.2384, 0.0458, 0.9841], ["O", "4e", 0.2717, 0.6956, 0.7348], ["O", "4e", 0.3432, 0.5629, 0.2504], ["O", "4e", 0.3545, 0.1633, 0.4829], ["O", "4e", 0.4236, 0.1362, 0.8844], ["O", "4e", 0.4439, 0.5383, 0.6943], ["O", "4e", 0.4706, 0.7335, 0.4979]], "relaxed_in": "r²SCAN+U (U = 1.7 eV on Mn)", "starting_structure": "a calculated one from the Materials Project"}, "ground_state": {"method": "r²SCAN+U", "program": "dft", "energy_above_hull_meV_per_atom": 0, "band_gap_eV": 4.2, "magnetic_order": "ferromagnetic", "kind_of_order_is_decided_in_this_method": false}, "notes_on_the_results": {"notes": ["Both edges belong to the majority spin.", "The remaining notes are on the crystal's structure and ground state.", "The magnetic order is undecided, since the lowest states are too close to rank with confidence.", "The gap depends on the order: in r²SCAN+U and on the same k-points, another state, with opposed spins and no net moment, has a gap that is 0.10 eV wider."]}, "run_times": {"this_property": ["HSE06 single point with band energies (64 atoms, 10 k-points, bands at 6 k-points, spin-polarised): 2.1 min on 32 vCPUs (AMD EPYC)."]}}